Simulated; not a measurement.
{"formula": "KSnO(PO4)", "space_group": "Pna2_1", "property": "point defect", "of": {"defect": "Sb on Sn's site", "site": ["Sn", "4a", 0.2482, 0.7548, 0.8029]}, "method": {"name": "DD-RSH-CAM supercell at one k-point, with the atoms held where r²SCAN left them after a search in PBEsol, and corrected for its size", "program": "Our DFT code for the hybrid's energies, with VASP 6.6.1 for the search and the defect's orbitals, our DFT code for the band gap and the permittivities, and pydefect 0.10.1 for the correction", "known_error": "Seventeen donors' levels were 0.19 eV from measured ones on average, but the six deeper than 0.1 eV were 0.4 off and the worst 1.7. Those checks against measurement, and any on this hybrid's levels in the notes, took its energies from VASP, and weren't repeated with our DFT code's, which are used here."}, "notes": ["Charges from +1 to −1 were calculated, in a supercell of 128 atoms whose images lie 12.6 Å apart. There, at one mean-value k-point, away from Γ, VASP relaxed twelve defect structures with PBEsol, and then, with r²SCAN, the best at each charge that the defect held. A relaxation stops, often at its first step in the second functional, once it is predicted to gain under 4 meV more in the first or 8 meV in the second, and that gain is counted. One that runs out of steps may have up to 50 meV left. The size correction (after Kumagai and Oba) uses a static permittivity of 6.8 to 8.5 by axis. Of two sites it is on the one that is lowest at a charge of +1, by 0.12 eV in PBEsol. Its other charges were started only there, and on another site its levels may differ.", "Only the nearest neighbours are listed, so longer bonds may be left out.", "In our tests on nine oxides of Zn, Cd or main-group metals, DD-RSH-CAM's gap was always wider than the measured one, by 0.7 eV on average. So this gap may be too wide, and levels may lie nearer one edge or both than is given.", "The remaining notes are on the crystal's structure and ground state.", "The gap in r²SCAN is typically 20 to 30% too narrow, by our tests."], "structure": {"cell": {"a": 13.192, "b": 6.553, "c": 10.789}, "sites": [["K", "4a", 0.1099, 0.1955, 0], ["K", "4a", 0.1271, 0.7757, 0.2575], ["Sn", "4a", 0.1271, 0.4978, 0.5536], ["Sn", "4a", 0.2482, 0.7548, 0.8029], ["P", "4a", 0.0009, 0.6575, 0.8035], ["P", "4a", 0.1762, 0.0012, 0.5508], ["O", "4a", 0.0133, 0.4884, 0.4151], ["O", "4a", 0.0135, 0.5212, 0.6868], ["O", "4a", 0.0923, 0.206, 0.2823], ["O", "4a", 0.0924, 0.7971, 0.8254], ["O", "4a", 0.1059, 0.8164, 0.529], ["O", "4a", 0.1073, 0.1859, 0.5739], ["O", "4a", 0.2282, 0.4847, 0.4168], ["O", "4a", 0.2357, 0.5352, 0.6781], ["O", "4a", 0.245, 0.0276, 0.4364], ["O", "4a", 0.2495, 0.9685, 0.6598]], "relaxed_in": "r²SCAN", "starting_structure": "a calculated one from the Materials Project"}, "values": {"host_band_gap_eV": 7.8, "stable_charges": [1, -1], "transition_levels": [{"charges": "+1/-1", "above_valence_band_eV": 6.05, "below_conduction_band_eV": 1.75}]}, "ground_state": {"method": "r²SCAN", "program": "our DFT code", "energy_above_hull_meV_per_atom": 0, "magnetic_order": "none"}, "notes_on_the_results": {"notes": ["VASP then ran DD-RSH-CAM on three of the defect's structures and on the perfect cell, with the atoms held. Those are the states that were stable in r²SCAN or might become so, and the hybrid hasn't tested any other charge. The valence-band top is the perfect cell's highest level, moved by r²SCAN's step from its k-point to the true top, and the gap of 7.8 eV is DD-RSH-CAM's by our DFT code. These values leave out spin–orbit coupling, which hardly changes the ground state's gap. DD-RSH-CAM's share of exact exchange falls from 100% at short range to 37% at long range, which is the inverse of the crystal's electronic permittivity, and is half way between at 0.4 Å. Our DFT code then ran each of VASP's DD-RSH-CAM supercells again, with its own PAW files, starting from VASP's spins, and sought no other spin. The hybrid's energies and forces, the potentials for its size corrections and the perfect cell's levels are all our DFT code's. VASP's runs give only the shapes and heights of the defect's orbitals, which decide whether a state counts, and the atoms' shares of the spin.", "As the Fermi level rises through the gap, the defect's charge goes from +1 to −1. (+1/−1) lies 6.05 eV above the valence-band top and 1.75 eV below the conduction-band bottom. It takes more than one electron at once (negative U), and there the charge 0 lies 0.25 eV higher.", "Counting from the valence-band top, the study from r²SCAN's energies, in HSE06's gap of 5.2 eV, has (+1/−1) at 4.06 eV. That puts (+1/−1) 1.12 eV below HSE06's conduction-band bottom. That study's figures are by VASP.", "At a charge of +1, it has 6 O at 1.89 to 2.06 Å, where Sn had 6 O at 1.97 to 2.14 Å. At a charge of −1, it has 6 O at 2.08 to 2.51 Å, where Sn had 6 O at 1.97 to 2.14 Å."]}, "run_times": {"this_property": ["Our DFT code, r²SCAN DFPT permittivity and Born charges with their ground state (64 atoms, 12 k-points, further k-points of its own for the field's response): 3.2 min on 16 vCPUs (Intel Xeon).", "Our DFT code, RPA@r²SCAN dielectric matrix at one q-point with its ground state (64 atoms, 2 k-points, 3,890 empty bands, 100 eV screening cutoff): 14 min on 16 vCPUs (Intel Xeon).", "Our DFT code, DD-RSH-CAM single point (64 atoms, 8 k-points): 7.3 min on 32 vCPUs (Intel Xeon).", "Our DFT code, r²SCAN single point (64 atoms, 12 k-points): 13 s on 16 vCPUs (Intel Xeon).", "Our DFT code, HSE06 single point (64 atoms, 8 k-points): 2.7 min on 32 vCPUs (Intel Xeon).", "Our DFT code, r²SCAN single point with band energies (64 atoms, 45 k-points, bands at 4 k-points): 51 s on 16 vCPUs (Intel Xeon).", "Our DFT code, r²SCAN DFPT Γ-point phonons, permittivity and Born charges with their ground state (64 atoms, 12 k-points, further k-points of its own for the field's response): 6.8 min on 16 vCPUs (AMD EPYC).", "pydefect, finite-size charge corrections, 13 runs: 2 to 6 s each on 4 vCPUs, summing to 37 s.", "pydefect, finite-size charge corrections, 2 runs: 4 s each on 16 vCPUs (AMD EPYC).", "Our DFT code, DD-RSH-CAM single point of a supercell, 4 runs (128 atoms, 1 k-point): from 11 min to 26 min (spin-polarised) on 4 vCPUs (Intel Xeon), summing to 70 min.", "Its runs, timed or not, include those on the perfect crystal, and the semilocal search for the defect's structures."]}}